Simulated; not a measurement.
{"formula": "NaGd2F7", "space_group": "R-3m", "property": "refractive index and optical absorption", "method": {"name": "r²SCAN by independent particles, moved to HSE06's gap, without excitons, local fields, phonons or spin–orbit coupling", "program": "dft", "known_error": "We have no test on magnets, and in our tests on 54 other crystals with direct gaps over 1.2 eV, it missed the refractive index measured below the gap by 3% on average."}, "notes": ["In a magnet one shift for all transitions is crude, and those within an ion's own shell, which colour many such crystals, are missing. r²SCAN misplaces the f levels of Gd, so the transitions from or to them are unreliable.", "The onsets rest on HSE06's gap, which is too narrow in such halides, and leave out excitons, which lower a real edge and so take back part of that error. In our tests on five, that gap lay from 1.5 eV under the measured edge of absorption to 0.3 above it.", "Coordinates of k are in the reciprocal axes of the conventional cell.", "The remaining notes are on the crystal's structure and ground state.", "The gap of a halide in r²SCAN is typically 25 to 35% too narrow, by our tests.", "r²SCAN can choose the wrong magnetic order, or give one to a crystal that really has none."], "caution": "The crystal's structure or ground state is in some doubt; see the notes after the results.", "values": {"refractive_index_at_long_wavelengths": 1.46, "electronic_permittivity": 2.14, "refractive_index_at_589_nm": 1.47, "refractive_index_at_589_nm_by_polarisation": {"across c": 1.46, "along c": 1.49}, "birefringence_at_long_wavelengths": 0.029, "birefringence_at_589_nm": 0.03, "abbe_number": 110, "onset_of_direct_absorption_at_1_per_μm_eV": 9.06, "onset_above_band_gap_eV": 0.16, "onset_of_direct_absorption_at_10_per_μm_eV": 9.74, "direct_absorption_at_589_nm_per_μm": 0, "efficiency_of_an_ideal_solar_cell_0.5_μm_thick_by_direct_absorption_percent": 0.0}, "structure": {"cell": {"a": 3.993, "c": 31.982}, "sites": [["Na", "3a", 0, 0, 0], ["Gd", "6c", 0, 0, 0.4301], ["F", "3b", 0, 0, 0.5], ["F", "6c", 0, 0, 0.0794], ["F", "6c", 0, 0, 0.2217], ["F", "6c", 0, 0, 0.3624]], "relaxed_in": "r²SCAN", "starting_structure": "a calculated one, made by putting other elements into a structure from the Materials Project or the Crystallography Open Database and relaxing it with the learned potential PET-OMat"}, "ground_state": {"method": "r²SCAN", "program": "dft", "energy_above_hull_meV_per_atom": 78, "magnetic_order": "antiferromagnetic", "kind_of_order_is_decided_in_this_method": false}, "notes_on_the_results": {"notes": ["Every transition is moved up by 2.92 eV, which makes the least direct gap 8.91 eV, as in HSE06. That is also its band gap, to within 0.02 eV.", "The transition across r²SCAN's least direct gap, at a point near k = (0.31, 0.28, 0.11), is forbidden or nearly so: its Kane energy 2|p|²/m is under 0.01 eV. No transition at that point up to 3.0 eV higher has a mean Kane energy of 1 eV.", "Some polarisation reaches 1 per μm at 9.03 eV, and at 9.21 eV all of them do, a spread of 0.18 eV. By axis, it is first reached at 9.21 eV across c and 9.03 eV along c. In between, the strongest absorption falls back to 1.8 per μm, at 9.20 eV.", "Up to 16 eV, the mean ε₂, smoothed by 0.1 eV, has peaks of 1.8 at 11.3 eV, 1.9 at 12.7 eV and 3.5 at 14.3 eV.", "The remaining notes are on the crystal's structure and ground state.", "The magnetic order is undecided, since the lowest states are too close to rank with confidence.", "The gap depends on the order: in r²SCAN and on the same k-points, another state, with a net moment of 14.0 μB per formula unit, has a gap that is 0.15 eV narrower."]}, "run_times": {"this_property": ["HSE06 single point with band energies (10 atoms, 49 k-points, bands at 7 k-points, spin-polarised): 31 s on 16 vCPUs (Intel Xeon Platinum 8488C).", "r²SCAN single point with independent-particle optics (10 atoms, 338 k-points, 169-point k-mesh for the optics, 105 bands, k·p interpolation between the k-points, spin-polarised): 1.9 min on 4 vCPUs (Intel Xeon).", "r²SCAN single point with independent-particle optics (10 atoms, 338 k-points, 1 k-point for the optics, 46 empty bands, spin-polarised): 1.9 min on 4 vCPUs (Intel Xeon).", "Together these used 24 vCPU-minutes."]}}